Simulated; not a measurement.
{"material": "amorphous Ti₀.₈Hf₀.₂O₂ on monolayer WSe₂", "family": "amorphous insulators on monolayer channels", "design": {"channel": "WSe2", "host": "Ti", "guest": "Hf", "share": 0.2, "nitrogen": 0}, "what": "one periodic stack of amorphous Ti₀.₈Hf₀.₂O₂ and monolayer WSe₂, with two interfaces", "formula": "Hf8Ti32W12H8O84Se24", "method": "A stack is periodic, with one perfect trigonal prismatic sheet of 12 formula units between the two faces of a film of the insulator. The film was melted and quenched alone by the learned potential PET-MAD, with every mass set to 25 u, and four hydrogens on each face, which extra anions balance (two H₂O in an oxide). Restraints kept it within 21 Å, the anions apart, and each hydrogen on an anion near its face. That potential, with D3's dispersion, laid the sheet on the film and set the stack's height. Then r²SCAN+rVV10 relaxed its atoms for up to about eight steps at Γ, and r²SCAN at one other k-point lined up the sheet and the film's middle by the potentials at their atoms. The insulator's edges are medians over 6 cells of the glass alone, which PET-MAD quenched and r²SCAN relaxed. They are from PBE0 with 1/ε∞ of exact exchange, in one snapshot of PET-MAD's zero-point and 300 K vibrations. The sheet is cut from the 2H crystal, as r²SCAN+rVV10 relaxes that. Its edges are the free sheet's in HSE06, each moved as spin–orbit coupling moves r²SCAN's. The code is our DFT code, but for the crystal, the spin–orbit shifts and the glass's ε∞, which are VASP's.", "check_against_measurements": {"summary": "This method failed its check, against 20 barriers for holes by photoemission on MoS₂ and WS₂ of one or more layers. A change of insulator was 1.31 eV off (root mean square), where 0.5 was allowed and predicting no change gives 1.28. The values were 1.0 eV off, and the worst, one each of TiO₂ and ZnO, 2.5 eV. Three changes of channel on silica were 0.95 eV off, against 0.57. Six conduction edges by internal photoemission were from 0.4 eV too low to 1.4 eV too high. These figures are from before hydrogen was tethered to the anions in the melt. The channel's gap, which the barrier for electrons subtracts, is unchecked, as are the density, the permittivity and the bonds.", "properties": {}}, "caveats": ["The barriers rest on the dipoles of the film's faces, which the potential and the assumed amount of hydrogen set, and the standard errors leave that out. The potential feels no long-range field, and nothing keeps a film unpolarised. So a stack's barriers are for the film's middle, between faces whose own can differ by 2 eV. An insulator that is grown on a sheet may meet it quite differently, and its screening of the sheet's gap isn't included.", "A stack has a gap if r²SCAN gives it over 0.3 eV at its one k-point. The others are averaged in, and the mean is unsound if they are the majority.", "By our own rule, a cell is partly crystallised if its cations' strongest Bragg peak is over half a perfect crystal's. Glassy ones have 0.15 to 0.4 of it, and some lie between.", "The hybrid's gaps of these glasses can miss those of real films by about 2 eV either way. Silica's is 9.9 eV against a measured 8.9 (Afanas'ev and Stesmans, 2000).", "The quick quench leaves defects in some films, such as molecules of water, or silicon with under four anions."], "this_stack": {"electron_barrier_ev": -0.245, "hole_barrier_ev": 3.289, "r2scan_gap_at_one_k_point_ev": 1.026}, "mean_of_all_stacks": {"electron_barrier_ev": -0.067, "hole_barrier_ev": 3.11, "percent_with_a_gap": 100.0}, "partly_crystallised": false, "strongest_bragg_peak_of_the_cations": 0.168, "closest_pair_across_without_hydrogen": {"atoms": "Se–O", "angstrom": 2.92}, "hydrogens_on_no_anion": 0, "oxygens_with_two_or_more_hydrogens": 1, "quench_ps": 15.0, "structure_from_learned_potential": {"lattice_angstrom": [[11.424, 0.0, 0.0], [-5.712, 9.894, 0.0], [0.0, 0.0, 23.143]], "sites_fractional": [["W", 0.1714, 0.6688, 0.0643], ["Se", 0.8391, 0.3362, 0.9932], ["Se", 0.8384, 0.3355, 0.1365], ["W", 0.3386, 0.003, 0.0648], ["Se", 0.0035, 0.6686, 0.9937], ["Se", 0.0056, 0.6696, 0.1368], ["W", 0.1709, 0.1694, 0.0646], ["Se", 0.8393, 0.8363, 0.9927], ["Se", 0.838, 0.8366, 0.1364], ["W", 0.3377, 0.5021, 0.0637], ["Se", 0.0045, 0.1692, 0.9928], ["Se", 0.0043, 0.1694, 0.1368], ["W", 0.5048, 0.8363, 0.0636], ["Se", 0.1709, 0.5023, 0.992], ["Se", 0.1725, 0.503, 0.1356], ["W", 0.5042, 0.3356, 0.0646], ["Se", 0.1722, 0.0038, 0.9938], ["Se", 0.1719, 0.0032, 0.1369], ["W", 0.6717, 0.6705, 0.0646], ["Se", 0.3375, 0.3347, 0.9924], ["Se", 0.3371, 0.3354, 0.1353], ["W", 0.8377, 0.0029, 0.0645], ["Se", 0.5054, 0.669, 0.9918], ["Se", 0.504, 0.6697, 0.1355], ["W", 0.6718, 0.1693, 0.0644], ["Se", 0.337, 0.8361, 0.9923], ["Se", 0.3385, 0.8355, 0.136], ["W", 0.8386, 0.5021, 0.0653], ["Se", 0.5051, 0.1697, 0.9926], ["Se", 0.5053, 0.1697, 0.1365], ["W", 0.0052, 0.8366, 0.065], ["Se", 0.6727, 0.5031, 0.9938], ["Se", 0.6706, 0.5031, 0.1366], ["W", 0.0051, 0.3359, 0.0647], ["Se", 0.672, 0.0032, 0.9919], ["Se", 0.6705, 0.0024, 0.1357], ["O", 0.6037, 0.184, 0.4993], ["O", 0.0698, 0.4175, 0.8268], ["O", 0.2288, 0.0553, 0.8204], ["O", 0.611, 0.5125, 0.4927], ["O", 0.214, 0.2599, 0.5455], ["O", 0.2339, 0.1942, 0.646], ["O", 0.5641, 0.3965, 0.6673], ["Hf", 0.3937, 0.7948, 0.7325], ["Ti", 0.3915, 0.2267, 0.6688], ["O", 0.8976, 0.5035, 0.7574], ["O", 0.4944, 0.572, 0.7095], ["O", 0.9328, 0.4521, 0.3772], ["O", 0.739, 0.0305, 0.5991], ["O", 0.9627, 0.1455, 0.3188], ["Ti", 0.0622, 0.1407, 0.3823], ["O", 0.0634, 0.8504, 0.889], ["Ti", 0.8945, 0.7232, 0.6332], ["Ti", 0.2044, 0.4849, 0.7756], ["O", 0.1869, 0.6195, 0.7266], ["O", 0.7836, 0.4326, 0.8744], ["O", 0.3703, 0.5, 0.4934], ["Ti", 0.7272, 0.1341, 0.5425], ["O", 0.8754, 0.5091, 0.4865], ["O", 0.5038, 0.9953, 0.5746], ["Ti", 0.1544, 0.5162, 0.6458], ["O", 0.6661, 0.2612, 0.7156], ["O", 0.6658, 0.0076, 0.4679], ["O", 0.3405, 0.7576, 0.5168], ["O", 0.7487, 0.7751, 0.4921], ["Ti", 0.5507, 0.6475, 0.5133], ["Ti", 0.8045, 0.7873, 0.7571], ["Ti", 0.396, 0.3557, 0.5354], ["O", 0.052, 0.5617, 0.5988], ["Ti", 0.0242, 0.5424, 0.4433], ["Hf", 0.1513, 0.9249, 0.4476], ["Ti", 0.2938, 0.3975, 0.424], ["O", 0.8008, 0.2406, 0.8099], ["O", 0.146, 0.4703, 0.2691], ["O", 0.8141, 0.2931, 0.2767], ["Ti", 0.805, 0.1349, 0.304], ["O", 0.9627, 0.8059, 0.7832], ["Ti", 0.0687, 0.3054, 0.5264], ["Ti", 0.6144, 0.7929, 0.3002], ["O", 0.7955, 0.9025, 0.7057], ["O", 0.9879, 0.0917, 0.6105], ["O", 0.4413, 0.2385, 0.5757], ["Ti", 0.8841, 0.485, 0.5721], ["Ti", 0.4327, 0.0845, 0.5397], ["O", 0.3861, 0.6526, 0.7899], ["O", 0.3492, 0.0484, 0.6867], ["O", 0.8868, 0.6673, 0.5577], ["O", 0.8185, 0.5162, 0.6414], ["O", 0.6768, 0.6863, 0.2696], ["O", 0.4683, 0.4754, 0.3759], ["O", 0.5628, 0.7746, 0.5677], ["O", 0.6838, 0.9695, 0.2761], ["Ti", 0.5868, 0.5652, 0.6515], ["Ti", 0.775, 0.6762, 0.3316], ["O", 0.5361, 0.8325, 0.6713], ["O", 0.5308, 0.7352, 0.4503], ["O", 0.671, 0.7262, 0.8089], ["O", 0.5188, 0.1944, 0.8384], ["O", 0.074, 0.3454, 0.6064], ["O", 0.8569, 0.169, 0.7018], ["O", 0.6302, 0.4572, 0.7784], ["Ti", 0.1193, 0.0695, 0.5808], ["O", 0.4861, 0.5087, 0.5851], ["Hf", 0.3539, 0.7335, 0.4313], ["O", 0.2213, 0.3048, 0.3504], ["Ti", 0.5599, 0.4185, 0.4176], ["O", 0.1302, 0.023, 0.3819], ["Hf", 0.5634, 0.0871, 0.4224], ["O", 0.0924, 0.0032, 0.5069], ["Ti", 0.773, 0.3564, 0.3421], ["O", 0.1024, 0.1862, 0.8604], ["O", 0.7334, 0.7342, 0.617], ["O", 0.8991, 0.1877, 0.5138], ["O", 0.0834, 0.4589, 0.4904], ["Hf", 0.0682, 0.7133, 0.7657], ["O", 0.0483, 0.6249, 0.8463], ["O", 0.1359, 0.3862, 0.7073], ["Ti", 0.7327, 0.8936, 0.4411], ["O", 0.4514, 0.9043, 0.389], ["O", 0.5135, 0.4537, 0.8714], ["O", 0.9459, 0.7915, 0.3161], ["Ti", 0.6082, 0.3742, 0.8498], ["O", 0.4101, 0.4625, 0.2466], ["Ti", 0.0223, 0.2031, 0.6763], ["O", 0.3753, 0.2377, 0.748], ["Ti", 0.8184, 0.6516, 0.4798], ["O", 0.8965, 0.0195, 0.4201], ["O", 0.7556, 0.4982, 0.298], ["O", 0.7394, 0.5714, 0.3998], ["O", 0.2717, 0.5432, 0.3945], ["Hf", 0.5009, 0.5472, 0.7977], ["Hf", 0.3053, 0.4897, 0.3067], ["Ti", 0.9075, 0.4257, 0.8267], ["O", 0.1621, 0.7214, 0.4321], ["O", 0.7931, 0.3027, 0.5765], ["O", 0.7676, 0.6457, 0.7058], ["Ti", 0.6967, 0.8795, 0.6375], ["O", 0.3153, 0.6064, 0.617], ["O", 0.7112, 0.7984, 0.3663], ["O", 0.2952, 0.3939, 0.7967], ["O", 0.049, 0.7398, 0.6811], ["Ti", 0.2087, 0.8983, 0.6472], ["O", 0.6013, 0.2868, 0.3857], ["O", 0.0745, 0.1382, 0.7386], ["O", 0.2681, 0.8587, 0.7708], ["O", 0.3071, 0.8136, 0.6501], ["Ti", 0.412, 0.7907, 0.5864], ["Ti", 0.7284, 0.4429, 0.7125], ["Hf", 0.3884, 0.0728, 0.7789], ["O", 0.3607, 0.0211, 0.4644], ["O", 0.9621, 0.7668, 0.442], ["O", 0.1214, 0.2616, 0.4471], ["O", 0.4384, 0.6953, 0.3076], ["Ti", 0.7156, 0.1473, 0.747], ["O", 0.0355, 0.9007, 0.6242], ["O", 0.2559, 0.9784, 0.5769], ["O", 0.3922, 0.3, 0.4572], ["Ti", 0.197, 0.1911, 0.7962], ["O", 0.5341, 0.9951, 0.7604], ["O", 0.7316, 0.1665, 0.3689], ["H", 0.0149, 0.8754, 0.334], ["H", 0.5074, 0.5176, 0.2459], ["H", 0.0522, 0.4367, 0.2774], ["H", 0.752, 0.4892, 0.2564], ["H", 0.1332, 0.9317, 0.8689], ["H", 0.9852, 0.8294, 0.8655], ["H", 0.0486, 0.688, 0.8752], ["H", 0.071, 0.2508, 0.8606]]}, "structure_after_r2scan": {"lattice_angstrom": [[11.424, 0.0, 0.0], [-5.712, 9.894, 0.0], [0.0, 0.0, 23.143]], "sites_fractional": [["W", 0.2381, 0.7058, 0.068], ["Se", 0.9059, 0.3737, 0.9954], ["Se", 0.9054, 0.373, 0.1399], ["W", 0.4046, 0.0395, 0.0679], ["Se", 0.0711, 0.7059, 0.9966], ["Se", 0.0714, 0.7054, 0.1406], ["W", 0.2371, 0.2048, 0.0682], ["Se", 0.9035, 0.8727, 0.9969], ["Se", 0.9047, 0.8735, 0.1413], ["W", 0.4044, 0.5389, 0.0677], ["Se", 0.0709, 0.2054, 0.9959], ["Se", 0.0719, 0.2071, 0.1407], ["W", 0.5712, 0.8734, 0.0682], ["Se", 0.2382, 0.5395, 0.9953], ["Se", 0.2387, 0.5396, 0.1398], ["W", 0.5711, 0.3723, 0.0675], ["Se", 0.237, 0.0383, 0.9961], ["Se", 0.238, 0.0389, 0.1405], ["W", 0.7374, 0.7073, 0.0692], ["Se", 0.4025, 0.3707, 0.9959], ["Se", 0.4051, 0.3714, 0.1391], ["W", 0.9048, 0.04, 0.0687], ["Se", 0.5717, 0.7066, 0.9961], ["Se", 0.569, 0.706, 0.1405], ["W", 0.7385, 0.2069, 0.0676], ["Se", 0.4046, 0.8728, 0.9958], ["Se", 0.4043, 0.8729, 0.1403], ["W", 0.9048, 0.5393, 0.0681], ["Se", 0.5713, 0.2061, 0.9952], ["Se", 0.5717, 0.2064, 0.1399], ["W", 0.0706, 0.8723, 0.0685], ["Se", 0.7382, 0.5422, 0.9967], ["Se", 0.7373, 0.5386, 0.1405], ["W", 0.072, 0.3731, 0.0679], ["Se", 0.7385, 0.0395, 0.9959], ["Se", 0.7384, 0.0412, 0.1404], ["O", 0.5849, 0.172, 0.4974], ["O", 0.0643, 0.4258, 0.8276], ["O", 0.2205, 0.0653, 0.8141], ["O", 0.5812, 0.4879, 0.491], ["O", 0.2057, 0.2566, 0.5555], ["O", 0.2116, 0.0881, 0.6425], ["O", 0.5633, 0.3858, 0.6612], ["Hf", 0.3839, 0.7988, 0.7322], ["Ti", 0.3948, 0.206, 0.663], ["O", 0.8888, 0.5062, 0.7596], ["O", 0.472, 0.5479, 0.7076], ["O", 0.9149, 0.431, 0.3773], ["O", 0.7249, 0.0203, 0.6], ["O", 0.9305, 0.1165, 0.3217], ["Ti", 0.0354, 0.1187, 0.3848], ["O", 0.0626, 0.864, 0.8892], ["Ti", 0.8729, 0.7053, 0.6291], ["Ti", 0.1907, 0.4854, 0.7741], ["O", 0.1717, 0.6234, 0.7259], ["O", 0.7728, 0.4386, 0.8748], ["O", 0.3489, 0.4843, 0.4936], ["Ti", 0.7033, 0.1195, 0.5425], ["O", 0.8793, 0.5079, 0.4828], ["O", 0.4941, 0.9854, 0.5708], ["Ti", 0.1368, 0.5237, 0.6455], ["O", 0.6491, 0.2554, 0.7235], ["O", 0.644, 0.9915, 0.4673], ["O", 0.3262, 0.7474, 0.511], ["O", 0.7219, 0.751, 0.4926], ["Ti", 0.5301, 0.6332, 0.514], ["Ti", 0.7923, 0.7807, 0.753], ["Ti", 0.3816, 0.3446, 0.5344], ["O", 0.0494, 0.5779, 0.594], ["Ti", 0.0246, 0.5211, 0.44], ["Hf", 0.1373, 0.9112, 0.4444], ["Ti", 0.2634, 0.3762, 0.4275], ["O", 0.7981, 0.247, 0.8146], ["O", 0.1087, 0.4665, 0.2725], ["O", 0.7952, 0.2751, 0.2752], ["Ti", 0.7785, 0.1117, 0.3014], ["O", 0.9478, 0.8026, 0.7826], ["Ti", 0.0419, 0.2804, 0.5324], ["Ti", 0.576, 0.7672, 0.3074], ["O", 0.7968, 0.8966, 0.6986], ["O", 0.9839, 0.1064, 0.6037], ["O", 0.4199, 0.219, 0.5729], ["Ti", 0.8779, 0.4735, 0.5684], ["Ti", 0.4124, 0.0665, 0.5347], ["O", 0.3713, 0.6482, 0.7864], ["O", 0.3919, 0.0534, 0.6831], ["O", 0.825, 0.6127, 0.5585], ["O", 0.8319, 0.5059, 0.6468], ["O", 0.6377, 0.6617, 0.275], ["O", 0.436, 0.4572, 0.3775], ["O", 0.5412, 0.764, 0.5668], ["O", 0.6469, 0.9411, 0.2814], ["Ti", 0.5693, 0.5494, 0.6503], ["Ti", 0.751, 0.659, 0.3311], ["O", 0.5272, 0.8213, 0.6757], ["O", 0.508, 0.7185, 0.4503], ["O", 0.6544, 0.7243, 0.8018], ["O", 0.5075, 0.1979, 0.8374], ["O", 0.0414, 0.346, 0.6085], ["O", 0.8303, 0.156, 0.7056], ["O", 0.6159, 0.4541, 0.7772], ["Ti", 0.0949, 0.0505, 0.5767], ["O", 0.467, 0.4961, 0.5844], ["Hf", 0.3402, 0.7214, 0.4219], ["O", 0.1859, 0.2898, 0.3531], ["Ti", 0.5312, 0.3995, 0.4162], ["O", 0.1075, 0.0048, 0.3791], ["Hf", 0.5482, 0.0771, 0.4198], ["O", 0.1044, 0.0155, 0.5004], ["Ti", 0.757, 0.3401, 0.3404], ["O", 0.0551, 0.1674, 0.8421], ["O", 0.7085, 0.7164, 0.6151], ["O", 0.8726, 0.1703, 0.513], ["O", 0.0581, 0.4341, 0.498], ["Hf", 0.0578, 0.7168, 0.7638], ["O", 0.0417, 0.6344, 0.8456], ["O", 0.1088, 0.3872, 0.7067], ["Ti", 0.7096, 0.8755, 0.443], ["O", 0.4371, 0.8992, 0.3846], ["O", 0.5017, 0.4564, 0.8697], ["O", 0.9198, 0.7803, 0.3156], ["Ti", 0.5979, 0.3778, 0.8497], ["O", 0.3724, 0.4713, 0.2505], ["Ti", 0.9935, 0.2066, 0.6727], ["O", 0.3624, 0.2321, 0.7371], ["Ti", 0.7974, 0.6283, 0.4771], ["O", 0.8775, 0.9981, 0.4255], ["O", 0.7388, 0.4854, 0.2983], ["O", 0.7156, 0.5575, 0.4002], ["O", 0.2173, 0.5138, 0.4017], ["Hf", 0.4861, 0.543, 0.7959], ["Hf", 0.2589, 0.4738, 0.3119], ["Ti", 0.9007, 0.4343, 0.8304], ["O", 0.1451, 0.7051, 0.4286], ["O", 0.7727, 0.292, 0.5749], ["O", 0.7535, 0.6342, 0.7025], ["Ti", 0.6789, 0.8663, 0.6362], ["O", 0.2972, 0.6002, 0.6168], ["O", 0.6877, 0.7837, 0.3685], ["O", 0.2787, 0.3869, 0.7927], ["O", 0.0436, 0.7641, 0.6788], ["Ti", 0.206, 0.9071, 0.6439], ["O", 0.5845, 0.2749, 0.3842], ["O", 0.0769, 0.147, 0.7213], ["O", 0.256, 0.8664, 0.7676], ["O", 0.3005, 0.8145, 0.6508], ["Ti", 0.3899, 0.7823, 0.5812], ["Ti", 0.7234, 0.4387, 0.7122], ["Hf", 0.3841, 0.0788, 0.7766], ["O", 0.3468, 0.0102, 0.4591], ["O", 0.944, 0.7617, 0.4486], ["O", 0.0982, 0.2384, 0.4526], ["O", 0.4009, 0.6766, 0.3316], ["Ti", 0.7014, 0.1441, 0.7556], ["O", 0.9874, 0.8701, 0.6001], ["O", 0.2384, 0.9333, 0.568], ["O", 0.3645, 0.2803, 0.4565], ["Ti", 0.1781, 0.1899, 0.7875], ["O", 0.5233, 0.9895, 0.7672], ["O", 0.716, 0.1522, 0.3672], ["H", 0.9897, 0.865, 0.3329], ["H", 0.4675, 0.5007, 0.251], ["H", 0.0128, 0.4282, 0.2679], ["H", 0.7381, 0.4814, 0.2564], ["H", 0.1295, 0.9458, 0.8689], ["H", 0.9801, 0.8443, 0.8695], ["H", 0.0461, 0.7001, 0.8743], ["H", 0.024, 0.2317, 0.8472]]}, "definitions": "The barrier for holes is the channel's valence edge less the insulator's, and that for electrons is the insulator's conduction edge less the channel's. By our own rule, the glass's valence edge passes over one filled level for every 20 anions, which in oxides usually puts it 0.2 to 0.7 eV under the highest, and with nitrogen can put it further. Its conduction edge passes over up to as many empty levels that are spread over fewer than ten atoms.", "run_times": ["r²SCAN and HSE06 on the channel in our DFT code, 2 runs (3 to 12 atoms): 24 to 45 s each on 16 vCPUs (AMD EPYC, Intel Xeon).", "melt, quench and vibrations of the glass with PET-MAD, 6 runs (105 atoms): 1,801 to 2,863 s each on 4 vCPUs (AMD EPYC).", "r²SCAN relaxation of the glass in our DFT code, 6 runs (105 atoms): 238 to 705 s each on 16 vCPUs (AMD EPYC, Intel Xeon).", "levels of the glass in our DFT code, once with HSE06 and twice with dielectric-dependent PBE0, 6 runs (105 atoms): 349 to 1,155 s each on 16 vCPUs (AMD EPYC, Intel Xeon).", "melt and quench of the film with PET-MAD, 16 runs (132 atoms): 1,188 to 2,340 s each on 4 vCPUs (AMD EPYC, Intel Xeon).", "relaxation of the sheet on the film with PET-MAD and D3, 16 runs (168 atoms): 568 to 807 s each on 4 vCPUs (AMD EPYC).", "r²SCAN+rVV10 relaxation of the stack in our DFT code, 16 runs (168 atoms): 85 to 200 s each on 16 vCPUs (AMD EPYC, Intel Xeon)."]}